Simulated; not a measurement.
{"subject": "A step of wet etching: the Si–C bond of Si(OH)F₂–CH₃, attacked in water by HF with H₃O⁺, with 3 further water molecules", "context": "The cluster is a free molecule that stands for one site of a low-k organosilicate, with no lattice to hold it. The etchant is met in acidified HF. Clusters and etchants are crossed systematically, so this needn't be a workable etch, and one step's rate isn't a film's etch rate.", "cluster_smiles": "O[Si:1](F)(F)[CH3:2]", "etchant_smiles": "[FH:3].[OH3+]", "numbered_atoms": "1 is the centre, 2 leaves it, and 3 or an atom like it attacks. Protons on N, O, S and halogens are free to move, so the names are of the starting forms.", "total_charge": 1, "method": {"search": "A learned potential (OrbMol-v2), with a correction for the solvent that we fitted to DFT, searched at random for the complexes, intermediates and saddles, with protons passing directly or by way of the other molecules. It kept only paths on which the named etchant breaks the named bond, though a water may bind the centre too, and which leave the cluster's other bonds whole. So an attack by another of the molecules, on another bond or on a capping group may be faster. Most of that search ran on a quicker network that we taught to copy the potential, which then refined the lowest. All structures are closed shells, so no path by way of radicals, or of the solid's own electrons and holes, was searched.", "structures_and_vibrations": "B3LYP-D4 in PySCF, in a C-PCM continuum of water with SMD's radii (but at least 2 Å for metals), then converged the lowest candidates, followed each saddle downhill to both its ends by relaxations in short steps, and gave the vibrations, by differences of its forces. Its basis is def2-SVP on H to F, and def2-TZVP on heavier atoms without the main groups' f functions, with diffuse functions on N, chalcogens and halogens. Every structure, vibration and energy here is from DFT or beyond. ", "energies": "Final energies are single points by PySCF, in the def2-TZVPD basis with density fitting, in SMD's continuum of water at 25 °C, with SMD18's radii for Br and I and at least 2 Å for each metal. Elements past Kr have def2's scalar-relativistic core potentials, and there is no other relativity, no spin–orbit coupling and no counterpoise correction. The second continuum is C-PCM, with 1.2 times the van der Waals radii (1.32 Å for H, and at least 2.4 Å for metals) and no surface tensions. The values in a vacuum are on the same structures. There most ions with two or more negative charges don't bind their last electrons, which only the basis holds in. CCSD(T) is a composite estimate of its basis limit in a vacuum, with ωB97M-V's solvation energy added: Hartree–Fock in quadruple zeta, MP2's correlation extrapolated from triple and quadruple zeta (both by PySCF), and Psi4's DLPNO-CCSD(T) less its local MP2 in triple zeta, with its normal cut-offs, but for a tight one on pairs and looser ones on triples. The bases are jun-cc-pV(n+d)Z for H, B to F and Al to Cl, cc-pwCVnZ for the d block, and aug-cc-pwCVnZ less its highest diffuse shell for the heavier p block, with core potentials from Cu on. The d block's outer cores and the heavier p block's d shells are correlated, and other cores are frozen. On 14 small reactions of ours, the local approximation was 0.014 eV (0.6% of their mean size) from canonical CCSD(T) on average, and at most 0.04 eV (3%), and bound every complex a little too weakly.", "charges_and_bond_orders": "Charges, Wiberg's bond orders (both in intrinsic atomic orbitals) and frontier levels are ωB97M-V's in SMD. Atoms are numbered by their lines in that point's own structure, and angles are in degrees.", "free_energies": "A free energy adds to each method's energy the zero-point and thermal terms of a rigid rotor and harmonic oscillator, with Grimme's free-rotor entropy for soft modes, at 1 mol/L. Each state is the lowest arrangement that was found for it, with no symmetry number or entropy of conformers, so values are for one bond. Changes of conformer and of hydrogen bonds, the moves of protons away from an intermediate's centre or within the reactants' and products' complexes, and a metal's uptake of water are all taken to be fast.", "barriers_and_rates": "The barrier is the largest rise in free energy along the path, from the separate reactants, their complex, or any intermediate that is reached before that rise's top. B3LYP-D4, with estimated thermal terms, judges which minima off the path are so reached. But where such a minimum seemed deep enough to raise the barrier, and its way in lay within about 30 kJ/mol of that top, ωB97M-V at 25 °C settles it for all methods. Every method's barrier is along the path that is lowest by ωB97M-V, which needn't be its own lowest. Rates are Eyring's, with no tunnelling or recrossing. The continuum is that of pure water at 25 °C at every temperature, which is a rough stand-in for a hot or concentrated bath, and its own entropy is counted in the energy. Bringing molecules together costs a gas's entropy here, so a barrier from the separate reactants probably grows too fast with temperature, by roughly 15 kJ/mol in 100 K, and these rates give no reliable activation energy."}, "known_errors": "These calculations missed their check against measurements, in every method. On 31 measured rates of molecules in water, ωB97M-V's barriers are 13 kJ/mol (17%) off on average, which is over a hundredfold in rate. It orders 49 of 53 clearly different pairs of molecules' rates rightly, but its differences are about as far off as the measured ones are large. Against 19 etch rates of Si, Ge and their compounds, each taken as one site's barrier, it's 27 kJ/mol (30%) off, and orders only 16 of 21 clear pairs rightly, so it doesn't predict selectivities. Its 22 activation energies are 30 kJ/mol (51%) too low on average. No molecule tested an oxidation, fluoride's attack on Si, or any bond of Si or Ge but Si–O, and nothing tested HfO₂, ZrO₂, a low-k film or any III–V compound but AlN. In our own tests, three new searches in place of the one, with an earlier and less thorough way of following them up, moved 102 barriers by 4 kJ/mol (6%) on average, 13 of them by over 10, and by at most 26. Converging and vibrating the structures again in a triple-zeta basis on every atom moved 21 smaller cases' barriers by 1.2 kJ/mol (1.4%) on average, and by at most 4. The forces leave out the grid's response. Adding it, on a finer grid, moved 34 structures' free energies by 0.3 kJ/mol on average (0.4% of a typical barrier), and by at most 3.", "separate_reactants": {"about": "The zero of every level is the cluster alone at 1 mol/L, and the etchant together with its waters at 1 mol/L, each in the continuum. That leaves out the coming together of HF and H₃O⁺ from a dilute bath, whose free energy is +21 kJ/mol by ωB97M-V at 1 mol/L, from three waters round each.", "cluster": {"centre": "Si2", "centre's_charge": 1.98, "centre's_neighbours": [{"atoms": "Si2–C1", "group": "CH₃, which leaves", "length_ang": 1.822, "bond_order": 0.84, "charge": -0.96}, {"atoms": "Si2–O3", "group": "OH", "length_ang": 1.622, "bond_order": 0.8, "charge": -0.91, "hydrogen_bonds_accepted": 0, "angle_from_the_leaving_atom": 112}, {"atoms": "Si2–F4", "group": "F", "length_ang": 1.613, "bond_order": 0.63, "charge": -0.59, "hydrogen_bonds_accepted": 0, "angle_from_the_leaving_atom": 112}, {"atoms": "Si2–F5", "group": "F", "length_ang": 1.613, "bond_order": 0.63, "charge": -0.59, "hydrogen_bonds_accepted": 0, "angle_from_the_leaving_atom": 112}], "highest_filled_eV": -12.235, "lowest_empty_eV": 0.772}, "etchant_with_its_waters": {"molecules": "HF + H₃O⁺ + 3 H₂O", "highest_filled_eV": -12.274, "imaginary_modes_counted_as_real_per_cm": ["30i"]}}, "mechanism": "associative: the centre takes a new group, and the bond breaks afterwards", "lowest_path_found": [{"point": "the reactants' complex", "molecules": "SiCH₄OF₂ + HF + H₃O⁺ + 3 H₂O", "free_energy_at_25_C_kJ_per_mol": {"ωB97M-V": 25.9, "PBE0-D3(BJ)": 22.9, "r²SCAN-D4": 24.9, "LC-ωPBE-D3(BJ)": 27.6, "CCSD(T)": 25.6, "ωB97M-V in C-PCM": 27.4}, "energy_without_thermal_terms_by_ωB97M-V_kJ_per_mol": -31.9, "centre": "Si2", "centre's_charge": 1.97, "centre's_neighbours": [{"atoms": "Si2–C5", "group": "CH₃, which leaves", "length_ang": 1.821, "bond_order": 0.85, "charge": -0.96}, {"atoms": "Si2–O1", "group": "OH", "length_ang": 1.618, "bond_order": 0.8, "charge": -0.89, "hydrogen_bonds_accepted": 1, "angle_from_the_leaving_atom": 113}, {"atoms": "Si2–F3", "group": "F", "length_ang": 1.622, "bond_order": 0.61, "charge": -0.57, "hydrogen_bonds_accepted": 1, "angle_from_the_leaving_atom": 111}, {"atoms": "Si2–F4", "group": "F", "length_ang": 1.61, "bond_order": 0.64, "charge": -0.58, "hydrogen_bonds_accepted": 0, "angle_from_the_leaving_atom": 112}]}, {"point": "saddle 1", "what": "Between the two ends of its descents, Si2–F6 forms and H19 moves from F6 to O8.", "unstable_mode_per_cm": "218i", "that_mode_mostly_changes": ["Si2–F6", "O8–H19", "F6–H19"], "free_energy_at_25_C_kJ_per_mol": {"ωB97M-V": 49.1, "PBE0-D3(BJ)": 55.0, "r²SCAN-D4": 50.3, "LC-ωPBE-D3(BJ)": 54.5, "CCSD(T)": 54.5, "ωB97M-V in C-PCM": 56.0}, "energy_without_thermal_terms_by_ωB97M-V_kJ_per_mol": -11.0, "centre": "Si2", "centre's_charge": 1.93, "centre's_neighbours": [{"atoms": "Si2–C5", "group": "CH₃, which leaves", "length_ang": 1.84, "bond_order": 0.82, "charge": -0.94}, {"atoms": "Si2–O1", "group": "OH", "length_ang": 1.663, "bond_order": 0.7, "charge": -0.85, "hydrogen_bonds_accepted": 1, "angle_from_the_leaving_atom": 121}, {"atoms": "Si2–F3", "group": "F", "length_ang": 1.618, "bond_order": 0.63, "charge": -0.58, "hydrogen_bonds_accepted": 0, "angle_from_the_leaving_atom": 118}, {"atoms": "Si2–F4", "group": "F", "length_ang": 1.651, "bond_order": 0.58, "charge": -0.62, "hydrogen_bonds_accepted": 0, "angle_from_the_leaving_atom": 103}, {"atoms": "Si2–F6", "group": "FH", "length_ang": 2.188, "bond_order": 0.2, "charge": -0.56, "hydrogen_bonds_accepted": 0, "angle_from_the_leaving_atom": 82}], "other_changing_bonds": [{"atoms": "F6–H19", "length_ang": 1.124, "bond_order": 0.42}, {"atoms": "O8–H19", "length_ang": 1.225, "bond_order": 0.4}], "other_imaginary_modes_counted_as_real_per_cm": ["58i"]}, {"point": "intermediate 1", "what": "an adduct", "molecules": "SiCH₄OF₃⁻ + 2 H₃O⁺ + 2 H₂O", "free_energy_at_25_C_kJ_per_mol": {"ωB97M-V": 42.6, "PBE0-D3(BJ)": 47.8, "r²SCAN-D4": 41.9, "LC-ωPBE-D3(BJ)": 48.0, "CCSD(T)": 46.6, "ωB97M-V in C-PCM": 55.8}, "energy_without_thermal_terms_by_ωB97M-V_kJ_per_mol": -28.2, "centre": "Si2", "centre's_charge": 1.92, "centre's_neighbours": [{"atoms": "Si2–C5", "group": "CH₃, which leaves", "length_ang": 1.857, "bond_order": 0.79, "charge": -0.94}, {"atoms": "Si2–O1", "group": "OH", "length_ang": 1.703, "bond_order": 0.64, "charge": -0.82, "hydrogen_bonds_accepted": 1, "angle_from_the_leaving_atom": 124}, {"atoms": "Si2–F3", "group": "F", "length_ang": 1.705, "bond_order": 0.51, "charge": -0.65, "hydrogen_bonds_accepted": 0, "angle_from_the_leaving_atom": 97}, {"atoms": "Si2–F4", "group": "F", "length_ang": 1.77, "bond_order": 0.43, "charge": -0.61, "hydrogen_bonds_accepted": 1, "angle_from_the_leaving_atom": 91}, {"atoms": "Si2–F6", "group": "F", "length_ang": 1.656, "bond_order": 0.58, "charge": -0.58, "hydrogen_bonds_accepted": 1, "angle_from_the_leaving_atom": 119}]}, {"point": "saddle 2", "what": "Between the two ends of its descents, Si2–O9 forms, Si2–C5 breaks and H22 moves from O9 to C5.", "unstable_mode_per_cm": "1132i", "that_mode_mostly_changes": ["O9–H22", "C5–H22"], "free_energy_at_25_C_kJ_per_mol": {"ωB97M-V": 149.6, "PBE0-D3(BJ)": 149.1, "r²SCAN-D4": 135.8, "LC-ωPBE-D3(BJ)": 153.3, "CCSD(T)": 155.0, "ωB97M-V in C-PCM": 156.9}, "energy_without_thermal_terms_by_ωB97M-V_kJ_per_mol": 83.6, "centre": "Si2", "centre's_charge": 1.99, "centre's_neighbours": [{"atoms": "Si2–C5", "group": "CH₄, which leaves", "length_ang": 2.022, "bond_order": 0.46, "charge": -0.88}, {"atoms": "Si2–O1", "group": "OH", "length_ang": 1.669, "bond_order": 0.7, "charge": -0.84, "hydrogen_bonds_accepted": 1, "angle_from_the_leaving_atom": 129}, {"atoms": "Si2–F3", "group": "F", "length_ang": 1.679, "bond_order": 0.52, "charge": -0.61, "hydrogen_bonds_accepted": 1, "angle_from_the_leaving_atom": 86}, {"atoms": "Si2–F4", "group": "F", "length_ang": 1.672, "bond_order": 0.54, "charge": -0.63, "hydrogen_bonds_accepted": 0, "angle_from_the_leaving_atom": 87}, {"atoms": "Si2–F6", "group": "F", "length_ang": 1.629, "bond_order": 0.62, "charge": -0.59, "hydrogen_bonds_accepted": 0, "angle_from_the_leaving_atom": 115}, {"atoms": "Si2–O9", "group": "OH₂", "length_ang": 3.079, "bond_order": 0, "charge": -0.68, "hydrogen_bonds_accepted": 1, "angle_from_the_leaving_atom": 58}], "other_changing_bonds": [{"atoms": "C5–H22", "length_ang": 1.313, "bond_order": 0.48}, {"atoms": "O9–H22", "length_ang": 1.348, "bond_order": 0.3}]}, {"point": "the products' complex", "molecules": "SiHOF₃ + CH₄ + H₃O⁺ + 3 H₂O", "free_energy_at_25_C_kJ_per_mol": {"ωB97M-V": -62.3, "PBE0-D3(BJ)": -55.9, "r²SCAN-D4": -67.1, "LC-ωPBE-D3(BJ)": -53.8, "CCSD(T)": -69.4, "ωB97M-V in C-PCM": -61.3}, "energy_without_thermal_terms_by_ωB97M-V_kJ_per_mol": -112.5, "centre": "Si2", "centre's_charge": 2.13, "centre's_neighbours": [{"atoms": "Si2–C5", "group": "CH₄, which leaves", "length_ang": 3.677, "bond_order": 0, "charge": -0.67}, {"atoms": "Si2–O1", "group": "OH", "length_ang": 1.583, "bond_order": 0.85, "charge": -0.92, "hydrogen_bonds_accepted": 1}, {"atoms": "Si2–F3", "group": "F", "length_ang": 1.588, "bond_order": 0.66, "charge": -0.57, "hydrogen_bonds_accepted": 0}, {"atoms": "Si2–F4", "group": "F", "length_ang": 1.587, "bond_order": 0.66, "charge": -0.57, "hydrogen_bonds_accepted": 0}, {"atoms": "Si2–F6", "group": "F", "length_ang": 1.59, "bond_order": 0.66, "charge": -0.57, "hydrogen_bonds_accepted": 0}], "imaginary_modes_counted_as_real_per_cm": ["13i"]}], "barrier": {"at_25_C_kJ_per_mol": {"ωB97M-V": 149.6, "PBE0-D3(BJ)": 149.1, "r²SCAN-D4": 135.8, "LC-ωPBE-D3(BJ)": 153.3, "CCSD(T)": 155.0, "ωB97M-V in C-PCM": 156.9}, "range_over_the_methods_kJ_per_mol": 21.1, "that_range_as_percent_of_ωB97M-V's_barrier": 14, "by_ωB97M-V_it_runs": "from the separate reactants to saddle 2", "its_parts_by_ωB97M-V_kJ_per_mol": {"energy_in_a_vacuum": 89.5, "the_continuum": -5.9, "zero_point_energy": 10.6, "thermal_enthalpy": -1.4, "minus_T_times_entropy": 56.7}, "the_same_rise_by_the_structures'_B3LYP-D4_kJ_per_mol": 163.7}, "rates": [{"celsius": 25, "barrier_by_ωB97M-V_kJ_per_mol": 149.6, "log10_of_the_rate_per_second_with_1_mol_per_L_of_etchant_with_its_parts_together": {"ωB97M-V": -13.4, "PBE0-D3(BJ)": -13.3, "r²SCAN-D4": -11.0, "LC-ωPBE-D3(BJ)": -14.1, "CCSD(T)": -14.4, "ωB97M-V in C-PCM": -14.7}}, {"celsius": 80, "barrier_by_ωB97M-V_kJ_per_mol": 160.2, "log10_of_the_rate_per_second_with_1_mol_per_L_of_etchant_with_its_parts_together": {"ωB97M-V": -10.8, "PBE0-D3(BJ)": -10.8, "r²SCAN-D4": -8.8, "LC-ωPBE-D3(BJ)": -11.4, "CCSD(T)": -11.6, "ωB97M-V in C-PCM": -11.9}}], "another_path": {"mechanism": "associative: the centre takes a new group, and the bond breaks afterwards", "points": ["the reactants' complex", {"point": "saddle 3", "what": "Between the two ends of its descents, Si2–F6 forms, H16 moves from F6 to O7 and H24 moves from O10 to O1.", "unstable_mode_per_cm": "237i", "that_mode_mostly_changes": ["O7–H16", "Si2–F6", "F6–H16"], "free_energy_at_25_C_kJ_per_mol": {"ωB97M-V": 56.8, "PBE0-D3(BJ)": 62.7, "r²SCAN-D4": 55.7, "LC-ωPBE-D3(BJ)": 61.9, "CCSD(T)": 62.6, "ωB97M-V in C-PCM": 64.1}, "energy_without_thermal_terms_by_ωB97M-V_kJ_per_mol": 1.3, "centre": "Si2", "centre's_charge": 1.93, "centre's_neighbours": [{"atoms": "Si2–C5", "group": "CH₃, which leaves", "length_ang": 1.842, "bond_order": 0.82, "charge": -0.94}, {"atoms": "Si2–O1", "group": "OH", "length_ang": 1.655, "bond_order": 0.71, "charge": -0.85, "hydrogen_bonds_accepted": 1, "angle_from_the_leaving_atom": 122}, {"atoms": "Si2–F3", "group": "F", "length_ang": 1.622, "bond_order": 0.62, "charge": -0.59, "hydrogen_bonds_accepted": 0, "angle_from_the_leaving_atom": 118}, {"atoms": "Si2–F4", "group": "F", "length_ang": 1.654, "bond_order": 0.57, "charge": -0.62, "hydrogen_bonds_accepted": 0, "angle_from_the_leaving_atom": 102}, {"atoms": "Si2–F6", "group": "F", "length_ang": 2.167, "bond_order": 0.21, "charge": -0.57, "hydrogen_bonds_accepted": 1, "angle_from_the_leaving_atom": 83}], "other_changing_bonds": [{"atoms": "O1–H24", "length_ang": 1.417, "bond_order": 0.24}, {"atoms": "F6–H16", "length_ang": 1.143, "bond_order": 0.4}, {"atoms": "O7–H16", "length_ang": 1.205, "bond_order": 0.42}, {"atoms": "O10–H24", "length_ang": 1.064, "bond_order": 0.58}]}, {"point": "intermediate 2", "what": "an adduct", "molecules": "SiCH₅OF₃ + H₃O⁺ + 3 H₂O", "free_energy_at_25_C_kJ_per_mol": {"ωB97M-V": 28.7, "PBE0-D3(BJ)": 36.2, "r²SCAN-D4": 32.7, "LC-ωPBE-D3(BJ)": 35.1, "CCSD(T)": 29.3, "ωB97M-V in C-PCM": 34.4}, "energy_without_thermal_terms_by_ωB97M-V_kJ_per_mol": -36.0, "centre": "Si2", "centre's_charge": 1.94, "centre's_neighbours": [{"atoms": "Si2–C5", "group": "CH₃, which leaves", "length_ang": 1.85, "bond_order": 0.81, "charge": -0.94}, {"atoms": "Si2–O1", "group": "OH₂", "length_ang": 1.976, "bond_order": 0.36, "charge": -0.72, "hydrogen_bonds_accepted": 0, "angle_from_the_leaving_atom": 88}, {"atoms": "Si2–F3", "group": "F", "length_ang": 1.632, "bond_order": 0.61, "charge": -0.6, "hydrogen_bonds_accepted": 0, "angle_from_the_leaving_atom": 123}, {"atoms": "Si2–F4", "group": "F", "length_ang": 1.632, "bond_order": 0.61, "charge": -0.59, "hydrogen_bonds_accepted": 0, "angle_from_the_leaving_atom": 121}, {"atoms": "Si2–F6", "group": "F", "length_ang": 1.676, "bond_order": 0.55, "charge": -0.63, "hydrogen_bonds_accepted": 0, "angle_from_the_leaving_atom": 98}]}, {"point": "saddle 4", "what": "Between the two ends of its descents, Si2–C5 breaks, H21 moves from O1 to O9 and H24 moves from O10 to C5.", "unstable_mode_per_cm": "1127i", "that_mode_mostly_changes": ["O10–H24", "C5–H24"], "free_energy_at_25_C_kJ_per_mol": {"ωB97M-V": 152.4, "PBE0-D3(BJ)": 152.6, "r²SCAN-D4": 138.5, "LC-ωPBE-D3(BJ)": 155.8, "CCSD(T)": 159.4, "ωB97M-V in C-PCM": 159.2}, "energy_without_thermal_terms_by_ωB97M-V_kJ_per_mol": 88.1, "centre": "Si2", "centre's_charge": 2.0, "centre's_neighbours": [{"atoms": "Si2–C5", "group": "CH₄, which leaves", "length_ang": 2.031, "bond_order": 0.44, "charge": -0.88}, {"atoms": "Si2–O1", "group": "OH", "length_ang": 1.672, "bond_order": 0.69, "charge": -0.83, "hydrogen_bonds_accepted": 1, "angle_from_the_leaving_atom": 129}, {"atoms": "Si2–F3", "group": "F", "length_ang": 1.63, "bond_order": 0.62, "charge": -0.59, "hydrogen_bonds_accepted": 0, "angle_from_the_leaving_atom": 116}, {"atoms": "Si2–F4", "group": "F", "length_ang": 1.673, "bond_order": 0.53, "charge": -0.63, "hydrogen_bonds_accepted": 0, "angle_from_the_leaving_atom": 86}, {"atoms": "Si2–F6", "group": "F", "length_ang": 1.668, "bond_order": 0.54, "charge": -0.63, "hydrogen_bonds_accepted": 0, "angle_from_the_leaving_atom": 86}], "other_changing_bonds": [{"atoms": "O1–H21", "length_ang": 1.44, "bond_order": 0.23}, {"atoms": "C5–H24", "length_ang": 1.309, "bond_order": 0.49}, {"atoms": "O9–H21", "length_ang": 1.057, "bond_order": 0.59}, {"atoms": "O10–H24", "length_ang": 1.36, "bond_order": 0.29}]}, "the products' complex"], "barrier_at_25_C_kJ_per_mol": {"ωB97M-V": 152.4, "PBE0-D3(BJ)": 152.6, "r²SCAN-D4": 138.5, "LC-ωPBE-D3(BJ)": 155.8, "CCSD(T)": 159.4, "ωB97M-V in C-PCM": 159.2}}, "net_reaction": {"about": "That bond's reaction with the neutral reagent, between separate molecules in the continuum with no explicit water, each at 1 mol/L but for water, which is pure. Against eight measured equilibria, ωB97M-V's net reactions are 28 kJ/mol (109%) too favourable for the four in which HF replaces a borate's OH, and 6 (47%) off on average for the rest. Against the NBS tables (Wagman et al., J. Phys. Chem. Ref. Data 11, Suppl. 2, 1982), ωB97M-V in SMD hydrates a lone HF 14 kJ/mol (43%) too weakly, and a water 4 kJ/mol (16%) too strongly, which by itself makes the side with HF too high.", "smiles": "C[Si](O)(F)F + F >> C + O[Si](F)(F)F", "free_energy_at_25_C_kJ_per_mol": {"ωB97M-V": -107.9, "PBE0-D3(BJ)": -101.8, "r²SCAN-D4": -116.0, "LC-ωPBE-D3(BJ)": -101.0, "CCSD(T)": -113.1, "ωB97M-V in C-PCM": -114.1}, "energy_without_thermal_terms_by_ωB97M-V_kJ_per_mol": -106.5}, "other_saddles_or_held_points": {"about": "These are the structures' own B3LYP-D4 energies, with no thermal terms, above the reactants' complex. None is on the paths above.", "list": [{"between": ["the reactants' complex", "an adduct"], "is_a_saddle": true, "energy_kJ_per_mol": 95.7, "changing_bonds_ang": ["Si–O 1.89", "O–H 1.27", "O–H 1.89", "O–H 1.16"]}, {"between": ["the reactants' complex", "an adduct"], "is_a_saddle": true, "energy_kJ_per_mol": 112.6, "changing_bonds_ang": ["Si–O 2.17", "O–H 1.04", "O–H 1.52", "O–H 1.04", "O–H 1.50"]}, {"between": ["an adduct", "a side reaction's product"], "is_a_saddle": true, "energy_kJ_per_mol": 129.3, "changing_bonds_ang": ["Si–F 2.46", "F–H 1.54", "O–H 1.03", "O–H 1.56", "O–H 1.02"]}, {"between": ["the reactants' complex", "the products' complex"], "is_a_saddle": true, "energy_kJ_per_mol": 173.2, "changing_bonds_ang": ["Si–C 2.03", "Si–F 1.73", "C–H 1.31", "O–H 1.35"]}]}, "starts_in_the_search": 8288, "series": ["Si–CH₃, with OH or F on the centre, in which what changes is the number of F groups on the centre", "Si(OH)F₂–CH₃ with each etchant"], "structures_ang": {"the separate cluster": ["C -0.295 -0.477 1.139", "Si 0.006 0.411 -0.424", "O 0.866 -0.481 -1.469", "F 0.760 1.815 -0.174", "F -1.375 0.869 -1.122", "H -0.881 0.151 1.828", "H 0.661 -0.735 1.622", "H -0.852 -1.408 0.948", "H 1.111 -0.146 -2.347"], "the reactants' complex": ["O 0.349 -1.219 0.071", "Si 0.940 -1.215 -1.436", "F 1.305 0.311 -1.849", "F 2.384 -1.927 -1.447", "C -0.205 -1.966 -2.636", "F -2.424 1.029 1.851", "O -2.269 -1.084 0.776", "O 0.295 2.744 -0.683", "O 1.533 0.027 2.118", "O -0.076 2.062 1.731", "H 0.834 -0.809 0.840", "H -0.397 -3.017 -2.369", "H -1.164 -1.423 -2.634", "H 0.219 -1.930 -3.651", "H -1.007 1.684 1.793", "H -1.331 -1.188 0.471", "H -2.377 0.088 1.359", "H -2.818 -1.115 -0.026", "H 0.687 1.996 -1.170", "H 0.929 3.474 -0.775", "H 1.463 -0.410 2.984", "H 2.476 0.229 2.001", "H 0.567 1.308 1.934", "H 0.086 2.353 0.747"], "saddle 1": ["O 0.342 -1.562 -0.577", "Si -1.128 -1.460 -1.348", "F -1.020 -0.828 -2.834", "F -1.230 -3.036 -1.832", "C -2.691 -1.216 -0.407", "F -0.831 0.644 -0.825", "O 2.790 1.615 0.477", "O 1.068 1.800 -1.583", "O -0.759 0.903 2.583", "O 1.231 -0.247 1.471", "H 0.772 -2.432 -0.612", "H -2.471 -0.898 0.623", "H -3.271 -2.150 -0.374", "H -3.305 -0.433 -0.876", "H -1.565 0.743 2.065", "H 1.855 0.473 1.134", "H 3.700 1.326 0.294", "H 2.872 2.424 1.010", "H 0.084 1.180 -1.197", "H 1.772 1.760 -0.880", "H 1.438 1.372 -2.374", "H -0.957 0.562 3.471", "H 0.876 -0.748 0.662", "H 0.430 0.208 1.934"], "intermediate 1": ["O -1.095 1.124 -0.453", "Si -1.590 0.361 0.987", "F -3.210 0.469 0.467", "F 0.138 0.150 1.305", "C -1.822 1.249 2.602", "F -1.707 -1.291 0.958", "O -0.186 -3.142 -0.503", "O 2.447 -0.088 -2.054", "O 1.092 1.979 -1.204", "O 1.644 -1.474 0.035", "H -1.814 1.423 -1.031", "H -1.470 0.616 3.433", "H -2.868 1.528 2.788", "H -1.207 2.163 2.614", "H 1.650 1.208 -1.554", "H 0.955 -2.197 -0.254", "H -0.929 -2.650 -0.101", "H -0.405 -3.218 -1.446", "H 2.151 -0.416 -2.921", "H 3.409 0.039 -2.133", "H 0.152 1.598 -0.847", "H 1.572 2.376 -0.454", "H 1.109 -0.799 0.557", "H 1.984 -1.006 -0.790"], "saddle 2": ["O 0.990 -0.449 -1.429", "Si -0.617 -0.168 -1.780", "F -1.091 -1.120 -0.479", "F -0.267 0.934 -2.987", "C -1.872 1.226 -1.023", "F -1.297 -1.202 -2.839", "O 0.114 -3.126 1.072", "O 1.133 0.743 2.303", "O 0.356 2.089 0.076", "O 1.878 -1.294 0.840", "H 1.232 -2.073 1.037", "H -1.960 2.247 -1.419", "H -2.511 0.644 -1.724", "H -2.358 1.095 -0.049", "H -0.268 -3.260 1.954", "H 1.635 0.026 -1.978", "H -0.562 -2.635 0.566", "H 0.602 1.632 0.925", "H 1.818 1.192 2.827", "H 0.419 0.537 2.930", "H 0.065 2.984 0.321", "H -0.677 1.484 -0.546", "H 1.594 -0.958 -0.080", "H 1.643 -0.546 1.480"], "the products' complex": ["O -0.806 -1.142 -1.329", "Si -2.345 -1.369 -1.037", "F -2.643 -1.900 0.430", "F -3.163 -0.023 -1.231", "C -1.196 1.109 1.425", "F -3.014 -2.420 -2.025", "O 2.146 -0.112 1.414", "O 0.390 1.210 -2.074", "O 1.807 1.903 -0.171", "O 1.152 -2.170 -0.144", "H 0.907 -2.922 0.419", "H -1.230 1.518 0.406", "H -2.220 0.922 1.781", "H -0.701 1.829 2.092", "H 1.638 -0.011 2.237", "H -0.062 0.357 -1.867", "H 3.072 -0.219 1.692", "H 1.937 1.122 0.474", "H 0.925 1.044 -2.867", "H 1.190 1.589 -0.999", "H 1.337 2.607 0.311", "H -0.629 0.168 1.421", "H -0.017 -1.602 -0.822", "H 1.525 -1.489 0.465"], "saddle 3": ["O -0.977 0.273 0.201", "Si -0.650 -0.330 1.707", "F -0.044 -1.835 1.686", "F -2.193 -0.783 2.096", "C -0.202 0.768 3.117", "F 1.378 0.105 1.079", "O 2.476 -1.331 -0.419", "O 1.584 -0.500 -2.814", "O -3.448 0.309 -0.700", "O 0.353 1.407 -1.555", "H -1.931 0.257 -0.118", "H -1.074 0.941 3.765", "H 0.168 1.737 2.751", "H 0.598 0.310 3.718", "H 2.174 -1.118 -1.346", "H 1.899 -0.607 0.352", "H 2.227 -2.255 -0.248", "H 0.846 0.694 -2.091", "H 2.259 -0.231 -3.460", "H 0.978 -1.089 -3.293", "H -3.521 0.907 -1.461", "H -3.746 -0.553 -1.035", "H 1.022 1.999 -1.165", "H -0.175 0.927 -0.766"], "intermediate 2": ["O 0.679 -1.028 -0.309", "Si -1.056 -1.509 -1.124", "F -0.151 -1.623 -2.478", "F -1.525 0.008 -0.747", "C -1.197 -2.876 0.114", "F -2.465 -1.813 -1.978", "O 0.367 -0.095 2.223", "O 1.931 0.964 -1.608", "O 0.374 2.947 -0.576", "O -0.618 2.214 1.553", "H 0.619 -0.727 0.634", "H -0.930 -2.532 1.124", "H -2.210 -3.300 0.133", "H -0.490 -3.678 -0.156", "H -0.258 -0.642 2.728", "H 1.186 -0.321 -0.796", "H 1.171 -0.046 2.769", "H 0.941 2.243 -0.987", "H 1.879 0.875 -2.575", "H 2.876 1.071 -1.412", "H -0.172 2.526 0.607", "H -0.323 3.141 -1.224", "H -0.406 2.877 2.234", "H -0.223 1.325 1.850"], "saddle 4": ["O 0.578 1.110 -0.952", "Si -1.043 0.862 -1.275", "F -1.607 1.559 -2.636", "F -1.526 2.167 -0.345", "C -2.396 -0.223 -0.218", "F -0.703 -0.558 -2.080", "O 1.013 2.005 1.571", "O 1.297 -2.330 0.694", "O 2.295 -0.699 -1.021", "O -0.438 -0.345 1.530", "H 0.792 1.669 -0.166", "H -2.965 0.136 -1.105", "H -2.989 0.172 0.618", "H -2.436 -1.317 -0.297", "H 0.194 -1.067 1.291", "H 0.587 2.789 1.954", "H 1.916 2.003 1.927", "H 0.830 -3.094 0.315", "H 2.356 -1.096 -1.908", "H 1.919 -2.699 1.343", "H 1.569 0.069 -1.042", "H 1.948 -1.415 -0.374", "H 0.108 0.467 1.681", "H -1.299 -0.164 0.494"]}, "run_times": ["search by a learned potential (OrbMol-v2) plus a model of solvation (24 atoms): 653 s on 32 vCPUs (AMD EPYC).", "convergence of saddles, with the descents to their ends, by B3LYP-D4 in C-PCM water, in PySCF, 10 runs (24 atoms): 51 to 1,006 s each on 8 vCPUs (AMD EPYC, Intel Xeon).", "relaxation of the lowest candidates by B3LYP-D4 in C-PCM water, in PySCF, 4 runs (24 atoms): 240 to 372 s each on 8 vCPUs (AMD EPYC, Intel Xeon).", "vibrations by B3LYP-D4 in C-PCM water, in PySCF, 8 runs (24 atoms): 434 to 615 s each on 16 vCPUs (AMD EPYC, Intel Xeon).", "def2-TZVPD single points in PySCF, in four functionals in SMD water, and in ωB97M-V also in C-PCM and a vacuum, 15 runs (2 to 24 atoms): 11 to 825 s each on 4 vCPUs (AMD EPYC, Intel Xeon).", "search by a learned potential (OrbMol-v2) plus a model of solvation, 4 runs (2 to 9 atoms): 11 to 171 s each on 4 vCPUs (AMD EPYC).", "relaxation of the lowest candidates by B3LYP-D4 in C-PCM water, in PySCF, 5 runs (2 to 15 atoms): 12 to 165 s each on 4 vCPUs (AMD EPYC, Intel Xeon).", "vibrations by B3LYP-D4 in C-PCM water, in PySCF, 5 runs (2 to 15 atoms): 7 to 311 s each on 4 vCPUs (AMD EPYC).", "search by a learned potential (OrbMol-v2) plus a model of solvation (15 atoms): 392 s on 16 vCPUs (AMD EPYC)."]}